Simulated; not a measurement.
{"formula": "BaCu2SnSe4", "space_group": "Ama2", "property": "infrared spectrum", "method": {"name": "r²SCAN+rVV10, from the harmonic vibrations at Γ and the Born charges, with the response to a field in r²SCAN", "program": "dft", "known_error": "In our tests of r²SCAN on 200 measured infrared and Raman lines of 41 crystals, half of the frequencies were within 1.6% and nine in ten within 7%, soft ones worst, but no intensity was compared with a measurement."}, "notes": ["By symmetry, the optical modes are 10A2, seen in Raman spectra alone; and 12A1 + 10B1 + 13B2, seen in both Raman and infrared spectra.", "Only a few kinds of bond are examined in naming a mode's motion, so it may also stretch others.", "The lines are at their harmonic, transverse frequencies. Stability away from Γ wasn't calculated. Intensities are areas, averaged over directions and for a mole of the formula as it's written. A relative one has the largest as 100, and is null where symmetry forbids the line. Brackets give the direction of the field that is absorbed. Only the main shares of the kinetic energy are given.", "The values leave out spin–orbit coupling.", "The remaining notes are on the crystal's structure and ground state.", "r²SCAN+rVV10 puts Cu's and Ag's filled d levels too high, so such a compound's gap is typically 0.6 to 1.1 eV too narrow, and can close."], "caution": "Some of these results are doubtful; see the notes after them.", "values": {"infrared_active_lines": 35, "strongest_line_cm-1": 116, "its_intensity_km_per_mol": 120, "total_intensity_km_per_mol": 1012, "highest_polar_longitudinal_frequency_cm-1": 248, "lines": [{"frequency_cm-1": 50, "symmetry": "A2", "relative_intensity": null, "raman_active": true, "kinetic_energy": "Ba 69%, Se 24%"}, {"frequency_cm-1": 51, "symmetry": "A1 (∥ c)", "relative_intensity": 0, "raman_active": true, "kinetic_energy": "Se 45%, Sn 36%"}, {"frequency_cm-1": 52, "symmetry": "A2", "relative_intensity": null, "raman_active": true, "kinetic_energy": "Cu 67%, Se 27%"}, {"frequency_cm-1": 53, "symmetry": "B1 (∥ a)", "relative_intensity": 0, "raman_active": true, "kinetic_energy": "Ba 54%, Se 36%"}, {"frequency_cm-1": 56, "symmetry": "B2 (∥ b)", "relative_intensity": 0, "raman_active": true, "kinetic_energy": "Se 50%, Cu 19%, Sn 17%"}, {"frequency_cm-1": 57, "symmetry": "A1 (∥ c)", "relative_intensity": 5, "raman_active": true, "kinetic_energy": "Ba 41%, Cu 33%, Se 23%"}, {"frequency_cm-1": 64, "symmetry": "B2 (∥ b)", "relative_intensity": 0, "raman_active": true, "kinetic_energy": "Se 35%, Sn 25%, Ba 24%"}, {"frequency_cm-1": 72, "symmetry": "A2", "relative_intensity": null, "raman_active": true, "kinetic_energy": "Sn 35%, Se 32%, Cu 27%"}, {"frequency_cm-1": 72, "symmetry": "B1 (∥ a)", "relative_intensity": 3, "raman_active": true, "kinetic_energy": "Cu 45%, Se 24%, Ba 21%"}, {"frequency_cm-1": 81, "symmetry": "A1 (∥ c)", "relative_intensity": 3, "raman_active": true, "kinetic_energy": "Cu 54%, Se 26%, Sn 19%"}, {"frequency_cm-1": 83, "symmetry": "B2 (∥ b)", "relative_intensity": 0, "raman_active": true, "kinetic_energy": "Ba 30%, Se 29%, Sn 21%"}, {"frequency_cm-1": 84, "symmetry": "A2", "relative_intensity": null, "raman_active": true, "kinetic_energy": "Cu 61%, Se 36%"}, {"frequency_cm-1": 84, "symmetry": "B1 (∥ a)", "relative_intensity": 0, "raman_active": true, "kinetic_energy": "Cu 54%, Sn 21%, Se 20%"}, {"frequency_cm-1": 87, "symmetry": "B2 (∥ b)", "relative_intensity": 0, "raman_active": true, "kinetic_energy": "Cu 43%, Se 37%, Sn 17%"}, {"frequency_cm-1": 93, "symmetry": "B1 (∥ a)", "relative_intensity": 2, "raman_active": true, "kinetic_energy": "Ba 39%, Cu 34%, Se 26%"}, {"frequency_cm-1": 93, "symmetry": "A2", "relative_intensity": null, "raman_active": true, "kinetic_energy": "Se 53%, Cu 22%, Sn 16%"}, {"frequency_cm-1": 94, "symmetry": "A1 (∥ c)", "relative_intensity": 6, "raman_active": true, "kinetic_energy": "Se 40%, Sn 27%, Cu 23%"}, {"frequency_cm-1": 103, "symmetry": "B2 (∥ b)", "relative_intensity": 2, "raman_active": true, "kinetic_energy": "Ba 60%, Se 20%, Cu 18%"}, {"frequency_cm-1": 106, "symmetry": "A1 (∥ c)", "relative_intensity": 36, "raman_active": true, "kinetic_energy": "Se 49%, Cu 30%"}, {"frequency_cm-1": 111, "symmetry": "B1 (∥ a)", "relative_intensity": 38, "raman_active": true, "kinetic_energy": "Cu 43%, Ba 31%, Se 22%"}, {"frequency_cm-1": 116, "symmetry": "B2 (∥ b)", "relative_intensity": 100, "raman_active": true, "kinetic_energy": "Ba 37%, Cu 31%, Se 26%"}, {"frequency_cm-1": 119, "symmetry": "A1 (∥ c)", "relative_intensity": 3, "raman_active": true, "kinetic_energy": "Se 88%"}, {"frequency_cm-1": 124, "symmetry": "A2", "relative_intensity": null, "raman_active": true, "kinetic_energy": "Se 62%, Cu 29%"}, {"frequency_cm-1": 128, "symmetry": "B1 (∥ a)", "relative_intensity": 10, "raman_active": true, "kinetic_energy": "Se 51%, Cu 38%", "motion": "stretches Cu–Se"}, {"frequency_cm-1": 129, "symmetry": "A2", "relative_intensity": null, "raman_active": true, "kinetic_energy": "Se 80%, Cu 18%", "motion": "stretches Cu–Se"}, {"frequency_cm-1": 136, "symmetry": "B1 (∥ a)", "relative_intensity": 49, "raman_active": true, "kinetic_energy": "Se 69%", "motion": "stretches Cu–Se"}, {"frequency_cm-1": 140, "symmetry": "B2 (∥ b)", "relative_intensity": 65, "raman_active": true, "kinetic_energy": "Cu 47%, Se 42%", "motion": "stretches Cu–Se"}, {"frequency_cm-1": 152, "symmetry": "B1 (∥ a)", "relative_intensity": 55, "raman_active": true, "kinetic_energy": "Se 78%"}, {"frequency_cm-1": 153, "symmetry": "A2", "relative_intensity": null, "raman_active": true, "kinetic_energy": "Se 72%, Cu 21%", "motion": "stretches Cu–Se"}, {"frequency_cm-1": 156, "symmetry": "B2 (∥ b)", "relative_intensity": 5, "raman_active": true, "kinetic_energy": "Se 75%"}, {"frequency_cm-1": 160, "symmetry": "A1 (∥ c)", "relative_intensity": 11, "raman_active": true, "kinetic_energy": "Se 66%, Cu 32%", "motion": "stretches Cu–Se"}, {"frequency_cm-1": 161, "symmetry": "B2 (∥ b)", "relative_intensity": 9, "raman_active": true, "kinetic_energy": "Se 66%, Cu 30%", "motion": "stretches Cu–Se"}, {"frequency_cm-1": 175, "symmetry": "A1 (∥ c)", "relative_intensity": 17, "raman_active": true, "kinetic_energy": "Se 67%, Cu 26%", "motion": "stretches Cu–Se"}, {"frequency_cm-1": 178, "symmetry": "A1 (∥ c)", "relative_intensity": 15, "raman_active": true, "kinetic_energy": "Se 56%, Cu 37%", "motion": "stretches Cu–Se"}, {"frequency_cm-1": 180, "symmetry": "A2", "relative_intensity": null, "raman_active": true, "kinetic_energy": "Se 53%, Cu 46%", "motion": "stretches Cu–Se"}, {"frequency_cm-1": 187, "symmetry": "B2 (∥ b)", "relative_intensity": 0, "raman_active": true, "kinetic_energy": "Se 97%"}, {"frequency_cm-1": 193, "symmetry": "B1 (∥ a)", "relative_intensity": 48, "raman_active": true, "kinetic_energy": "Se 66%, Cu 31%", "motion": "stretches Cu–Se"}, {"frequency_cm-1": 194, "symmetry": "A1 (∥ c)", "relative_intensity": 86, "raman_active": true, "kinetic_energy": "Se 70%, Cu 20%", "motion": "stretches Cu–Se"}, {"frequency_cm-1": 202, "symmetry": "B2 (∥ b)", "relative_intensity": 33, "raman_active": true, "kinetic_energy": "Se 55%, Cu 36%", "motion": "stretches Cu–Se"}, {"frequency_cm-1": 225, "symmetry": "A1 (∥ c)", "relative_intensity": 0, "raman_active": true, "kinetic_energy": "Se 67%, Sn 24%", "motion": "stretches Sn–Se and Cu–Se"}, {"frequency_cm-1": 225, "symmetry": "B1 (∥ a)", "relative_intensity": 91, "raman_active": true, "kinetic_energy": "Se 62%, Sn 37%", "motion": "stretches Sn–Se"}, {"frequency_cm-1": 227, "symmetry": "B2 (∥ b)", "relative_intensity": 54, "raman_active": true, "kinetic_energy": "Se 67%, Sn 24%", "motion": "stretches Sn–Se and Cu–Se"}, {"frequency_cm-1": 233, "symmetry": "A2", "relative_intensity": null, "raman_active": true, "kinetic_energy": "Se 61%, Sn 38%", "motion": "stretches Sn–Se"}, {"frequency_cm-1": 241, "symmetry": "A1 (∥ c)", "relative_intensity": 85, "raman_active": true, "kinetic_energy": "Se 58%, Sn 41%", "motion": "stretches Sn–Se"}, {"frequency_cm-1": 241, "symmetry": "B2 (∥ b)", "relative_intensity": 15, "raman_active": true, "kinetic_energy": "Se 55%, Sn 45%", "motion": "stretches Sn–Se"}]}, "structure": {"cell": {"a": 11.031, "b": 11.232, "c": 6.745}, "sites": [["Ba", "4a", 0, 0, 0], ["Cu", "8c", 0.1297, 0.2201, 0.404], ["Sn", "4b", 0.25, 0.3514, 0.9044], ["Se", "4b", 0.25, 0.062, 0.253], ["Se", "4b", 0.25, 0.3901, 0.2763], ["Se", "8c", 0.0693, 0.2443, 0.7461]], "relaxed_in": "r²SCAN+rVV10", "starting_structure": "a measured one from the Crystallography Open Database"}, "ground_state": {"method": "r²SCAN+rVV10", "program": "dft", "energy_above_hull_meV_per_atom": 4, "magnetic_order": "none"}, "notes_on_the_results": {"notes": ["The second strongest line, at 225 cm⁻¹, is 91% as strong as the strongest, so a small error could make them change places.", "The Born charges, as means over directions and each element's atoms, are 2.83 for Ba, 0.86 for Cu, 2.88 for Sn and −1.86 for Se. A line's dipole needn't follow from the mean Born charges, since their principal values run from 2.38 to 3.49 for Ba, from 0.54 to 1.16 for Cu and from −2.44 to −1.32 for Se."]}, "run_times": {"this_property": ["r²SCAN+rVV10 finite-difference Γ-point phonons with their ground state (16 atoms, 75 k-points): 6.1 min on 16 vCPUs (AMD EPYC).", "r²SCAN DFPT permittivity and Born charges with their ground state (16 atoms, 75 k-points, 144-point k-mesh for the density and further k-points of its own for the field's response): 19 min on 4 vCPUs (Intel Xeon 6975P-C).", "Together these used 2.9 vCPU-hours."]}}